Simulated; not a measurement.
{"formula": "CaAg2SiTe4", "space_group": "I-42m", "property": "second-order optical susceptibility", "method": {"name": "r²SCAN perturbation theory to third order, for the electrons at low frequency with the ions held, on the structure from r²SCAN+rVV10", "program": "The DFT code, with our own scripts for the figures over directions", "known_error": "In our tests on CdTe, ZnGeP₂, GaAs and ZnO, whose gaps in r²SCAN are under 1.5 eV, the largest entries were 1.2, 1.2, 1.35 and 3.2 times those measured with infrared light (ZnO's by Zu et al., arXiv:2304.14532), and a smaller entry was far rougher."}, "notes": ["The response has local fields but no excitons, and keeps r²SCAN's own gap, which is about 1.5 eV on its k-mesh, though a mesh can miss the band edges.", "d is half of χ⁽²⁾, in Voigt's notation with x, y and z along a, b and c. Symmetry, and Kleinman's at low frequency, gives the entries that aren't listed, and all change sign in the inverted crystal.", "A powder's d is Kurtz and Perry's root mean square over orientations, which ignores phase matching. The largest d is a size, without its sign.", "The values leave out spin–orbit coupling.", "The remaining notes are on the crystal's structure and ground state.", "r²SCAN+rVV10 puts Cu's and Ag's filled d levels too high, so such a compound's gap is typically 0.6 to 1.1 eV too narrow, and can close."], "caution": "Some of these results are doubtful; see the notes after them.", "structure": {"cell": {"a": 6.788, "c": 11.22}, "sites": [["Ag", "4d", 0, 0.5, 0.25], ["Ca", "2a", 0, 0, 0], ["Si", "2b", 0, 0, 0.5], ["Te", "8i", 0.2137, 0.2137, 0.3707]], "relaxed_in": "r²SCAN+rVV10", "starting_structure": "a calculated one from the Alexandria database"}, "values": {"powder_d_pm_per_V": 51.3, "largest_d_with_pump_and_harmonic_polarised_alike_pm_per_V": 70.1, "light_polarised_for_that_d": "at θ = 55° from z and φ = 45° from x", "d_pm_per_V": {"d14": -60.7}, "refractive_indices_for_light_polarised": {"across c": 2.731, "along c": 2.736}, "miller_ratio_pm_per_V": 0.19}, "ground_state": {"method": "r²SCAN+rVV10", "program": "dft", "energy_above_hull_meV_per_atom": 83, "magnetic_order": "none"}, "notes_on_the_results": {"notes": ["Miller's ratio is the powder's d over the cube of the mean linear susceptibility. The run bounds its own numerical error at 0.01 pm/V in an entry of d.", "A polar vibration, at 11i cm⁻¹, is too near zero to tell whether the crystal would distort."]}, "run_times": {"this_property": ["r²SCAN DFPT Raman tensors and χ⁽²⁾ with their ground state (8 atoms, 4×4×4 k-mesh, 6×6×6 k-mesh for the density and further k-points of its own for the field's response): 1.9 min on 16 vCPUs (AMD EPYC)."]}}